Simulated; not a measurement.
{"property": "hyperfine couplings of a paramagnetic defect, as ESR and ENDOR would see them", "host": "zinc-blende GaP", "formula": "GaP", "defect": "Mg on a site of Ga next to an interstitial H", "symbol": "Mg_Ga–H_i", "charge": -1, "spin_S": "1/2", "method": "Every coupling is calculated by DFT, and not measured, in the plane-wave PAW program VASP 6.6.1 (a patched build), with the tensors as in Szász, Hornos, Marsman and Gali (Phys. Rev. B 88, 075202). Each is under its method's name: the screened hybrid HSE06; DD-PBE0, an unscreened hybrid with a share of 1/ε∞ = 0.107 of exact exchange (with ε∞ from r²SCAN in our DFT code); the meta-GGA r²SCAN; or the GGA PBEsol. With less exact exchange a trapped carrier tends to spread further. The cell has 216 sites, on r²SCAN's lattice from our DFT code, with one mean-value k-point, a cutoff of 405 eV and the PAW files Ga_GW, H, Mg_pv and P_GW. The starting structure and the spin came from an earlier search over sites, shapes and spins, in r²SCAN and HSE06 in our DFT code. HSE06 relaxed it at that spin, aiming at forces under 0.05 eV/Å. Each method was then made self-consistent at that one structure and spin, from HSE06's orbitals. To show the one k-point's error, which is probably smaller in the hybrids, PBEsol was also run on a 2×2×2 Monkhorst–Pack mesh. It leaves out the frozen core's polarisation at Ga, Mg and P. No quadrupole coupling is given for Ga, as the field gradient there depends too much on the PAW file or on spin–orbit coupling. The calculation is scalar-relativistic, with no spin–orbit coupling, and so has no g shift and no orbital term. It has no vibrations either. Nuclear spins, moments and abundances are from EasySpin's table, after Stone (IAEA INDC(NDS)-0658 and 0650).", "lab_check": "For nuclei other than transition-metal guests' own, the method passed its check against 73 measured couplings of 45 centres: HSE06's median error in a coupling's size was 7%, with 65 within 30%. DD-PBE0's was 7%, r²SCAN's 10% and PBEsol's 19%. HSE06's median error in 16 measured quadrupole couplings' sizes was 8%, and 58 of 71 centres had the point group of their source's model. Signs weren't checked, and many of the measured values were read from abstracts or from others' tables. Another 8 measured centres have no finished calculation.", "known_error": "In tests in HSE06 on a few centres, the largest coupling of the atom with the most spin changed by up to 7% in a cell twice as large (5 centres, in SiC, AlN, Si₃N₄ and HfO₂), by up to 3% with a higher cutoff and finer grids (9 centres), and by under 1% when relaxed further (10). In the first two of those tests, weaker couplings changed by up to 11% and 6%. All of those were at the Γ point. For five more centres in smaller cells of InGaZnO₄, In₂O₃ and ZnO, three of them at a mean-value point, the higher cutoff and finer grids changed none by over 4%. In narrower gaps the spin reaches further, and the errors are larger: for Se⁺ in Si, in PBEsol, 512 sites on a mesh changed the nearest Si's coupling by about 20%, and a weaker one by over a factor of two. Each PAW file was tested on a few small radicals or free ions, against all-electron X2C in PySCF in the same functional, with the coupling's operator by our own code. Each isotope below has VASP's error in a for the worst test with s-like spin, and for the worst with pure p or d spin, whose a comes from polarisation alone, where there was such a test. Those errors are percentages of the all-electron HSE06 value, and a positive one lies on the side away from zero. With p or d spin, much of r²SCAN's and PBEsol's difference from HSE06 in a is this error in the core's treatment, so b and the atoms' spins compare the functionals more fairly. The field gradients weren't tested in that way. Quadrupole couplings of B, Zn, Ga, Ge and In may be somewhat off. Searching 61 defects again, with three times the random moves, found a lower state at 7 of their 183 stable charges (4%).", "definitions": "Couplings are for H = S·A·I, with the state's whole spin S, and include the sign of the isotope's magnetic moment. The isotropic part a is the contact term. The axial part b is half of the dipolar principal value of largest size, so an axial tensor has a + 2b along its axis and a − b across it. At g = 2, 28.0 MHz splits a line by 1 mT. Vzz is the electric field gradient's principal value of largest size, and η is |Vxx − Vyy|/|Vzz|. In the methods other than HSE06, b and Vzz are from the principal values whose axes lie nearest to HSE06's. An atom's spin is the net spin, in electrons, of all the space that is nearer to it than to any other atom, so a vacancy's is shared among its neighbours. The parts by angular momentum are those within its PAW sphere, which misses much of a diffuse orbital and can take in some of a neighbour's. Places are in Å from the defect's middle. They and the axes are in the Cartesian frame of the primitive cell below. A small v is a vacancy.", "notes": ["In the search this charge was never the lowest, at any Fermi level in the gap, so it would be seen only out of equilibrium, as after light or irradiation."], "structure_in_HSE06": {"in_words": "One Mg lies on a 4-fold site of Ga, with 1 H at 2.13 Å and 4 P at 2.44 to 2.49 Å. One H lies between the sites, with 1 P at 1.55 Å. Those two atoms are 2.13 Å apart.", "atoms_as_element_x_y_z_spin": ["Mg -1.04 0.15 0.17 0.03", "H 1.04 -0.15 -0.17 0.21", "P 0.54 -1.20 -1.19 0.15", "P -2.40 -1.32 1.56 0.01", "P -2.40 1.54 -1.30 0.01", "P 0.43 1.55 1.57 0.01", "Ga 1.81 0.11 -2.65 0.01", "Ga 1.80 -2.67 0.13 0.01", "P 3.12 1.48 -1.24 0.00", "P 3.12 -1.25 1.50 0.00", "Ga 1.76 2.84 0.16 0.00", "Ga 1.76 0.14 2.86 0.00", "Ga -0.94 -2.63 -2.60 0.22"]}, "spin_on_all_atoms_by_element": {"HSE06": {"Ga": 0.37, "H": 0.21, "Mg": 0.04, "P": 0.38}, "DD-PBE0": {"Ga": 0.37, "H": 0.2, "Mg": 0.03, "P": 0.4}, "r²SCAN": {"Ga": 0.36, "H": 0.21, "Mg": 0.03, "P": 0.4}, "PBEsol": {"Ga": 0.38, "H": 0.18, "Mg": 0.03, "P": 0.41}, "PBEsol on the mesh": {"Ga": 0.37, "H": 0.18, "Mg": 0.03, "P": 0.41}}, "isotopes": {"¹H": {"I": "1/2", "γ/2π_MHz/T": 42.577, "natural_abundance_percent": 99.9885, "tests_on_radicals": {"with s-like spin": {"all_electron_a_in_HSE06_MHz": 1440, "VASP's_error_percent": {"HSE06": 0, "r²SCAN": 1, "PBEsol": 0}}}}, "²⁵Mg": {"I": "5/2", "γ/2π_MHz/T": -2.608, "Q_barn": 0.199, "natural_abundance_percent": 10.0, "tests_on_radicals": {"with s-like spin": {"all_electron_a_in_HSE06_MHz": -177, "VASP's_error_percent": {"HSE06": 0, "r²SCAN": -6, "PBEsol": 0}}, "VASP's_error_in_b_in_HSE06_percent": 1}}, "⁶⁹Ga": {"I": "3/2", "γ/2π_MHz/T": 10.248, "Q_barn": 0.171, "natural_abundance_percent": 60.108, "tests_on_radicals": {"with s-like spin": {"all_electron_a_in_HSE06_MHz": 1783, "VASP's_error_percent": {"HSE06": 1, "r²SCAN": -4, "PBEsol": 1}}, "with pure p spin": {"all_electron_a_in_HSE06_MHz": -310, "VASP's_error_percent": {"HSE06": 6, "r²SCAN": 39, "PBEsol": 2}}, "VASP's_error_in_b_in_HSE06_percent": 3}}, "³¹P": {"I": "1/2", "γ/2π_MHz/T": 17.251, "natural_abundance_percent": 100.0, "tests_on_radicals": {"with s-like spin": {"all_electron_a_in_HSE06_MHz": 1159, "VASP's_error_percent": {"HSE06": 2, "r²SCAN": -4, "PBEsol": 3}}, "with pure p spin": {"all_electron_a_in_HSE06_MHz": 131, "VASP's_error_percent": {"HSE06": 14, "r²SCAN": -21, "PBEsol": 31}}, "VASP's_error_in_b_in_HSE06_percent": -1}}}, "about_the_shells": "No symmetry was imposed on the runs. The approximate point group has those of the crystal's operations that keep the nearby atoms within 0.07 Å (0.2 Å in a flexible network, if its bonds match), and the main spins and their couplings within 15%, in HSE06 or on a mesh if one was run. Spins and tensors are averaged over it, since the supercell and its k-point often have less symmetry than the defect. Where they split like nuclei by more than that, the group found is too low. A shell is the nuclei of one element that lie about as far from the defect's middle and whose principal values match within about 5% of the largest, by symmetry or by chance. Its values are their mean, and its place, neighbours and axis are those of one of them. Only the defect's own atoms, those with the most spin and the most strongly coupled are given, and none that lies nearly as close to the defect's image in the next cell. The values are for one frozen structure, whose spin can be gathered on fewer atoms than ESR finds. A real centre that hops or tunnels between like distortions shows their average, and one on another of the host's sites may differ.", "approximate_point_group": "Cs", "shells": [{"nucleus": "¹H", "count": 1, "role": "the defect's own", "place_Å": "1.04 -0.15 -0.17", "from_the_nearest_atom_with_the_most_spin_Å": 3.99, "neighbours": "1 P at 1.55 Å and 1 Mg at 2.13 Å", "spin_on_each_atom": {"HSE06": 0.213, "DD-PBE0": 0.2, "r²SCAN": 0.207, "PBEsol": 0.178, "PBEsol on the mesh": 0.181}, "spin_in_its_sphere_in_HSE06": {"s": 0.101}, "isotropic_a_MHz": {"HSE06": 395, "DD-PBE0": 365, "r²SCAN": 409, "PBEsol": 303, "PBEsol on the mesh": 310}, "axial_b_MHz": {"HSE06": 0.63, "DD-PBE0": 0.61, "r²SCAN": 0.66, "PBEsol": 0.0, "PBEsol on the mesh": 0.04}, "principal_values_in_HSE06_MHz": [397, 395, 394]}, {"nucleus": "²⁵Mg", "count": 1, "role": "the defect's own", "place_Å": "-1.04 0.15 0.17", "from_the_nearest_atom_with_the_most_spin_Å": 3.92, "neighbours": "1 H at 2.13 Å and 4 P at 2.44 to 2.49 Å", "spin_on_each_atom": {"HSE06": 0.035, "DD-PBE0": 0.033, "r²SCAN": 0.034, "PBEsol": 0.029, "PBEsol on the mesh": 0.031}, "spin_in_its_sphere_in_HSE06": {"s": 0.003, "p": 0.002, "d": 0.003}, "isotropic_a_MHz": {"HSE06": -6.93, "DD-PBE0": -6.72, "r²SCAN": -6.76, "PBEsol": -6.14, "PBEsol on the mesh": -7.24}, "axial_b_MHz": {"HSE06": -0.51, "DD-PBE0": -0.46, "r²SCAN": -0.54, "PBEsol": -0.36, "PBEsol on the mesh": -0.37}, "principal_values_in_HSE06_MHz": [-7.94, -6.43, -6.43], "axis_of_b_in_HSE06": "-0.42 0.64 0.64", "quadrupole_coupling_eQVzz/h_MHz": {"HSE06": 6.02, "DD-PBE0": 5.94, "r²SCAN": 6.01, "PBEsol": 5.86, "PBEsol on the mesh": 5.8}, "η_in_HSE06": 0.2}, {"nucleus": "⁶⁹Ga", "count": 1, "role": "the one with the most spin in HSE06", "place_Å": "-0.94 -2.63 -2.60", "neighbours": "4 P at 2.37 to 2.49 Å", "spin_on_each_atom": {"HSE06": 0.22, "DD-PBE0": 0.205, "r²SCAN": 0.208, "PBEsol": 0.182, "PBEsol on the mesh": 0.183}, "spin_in_its_sphere_in_HSE06": {"s": 0.097, "p": 0.115, "d": 0.002}, "isotropic_a_MHz": {"HSE06": 1539, "DD-PBE0": 1458, "r²SCAN": 1442, "PBEsol": 1300, "PBEsol on the mesh": 1342}, "axial_b_MHz": {"HSE06": 48.0, "DD-PBE0": 43.9, "r²SCAN": 46.7, "PBEsol": 37.6, "PBEsol on the mesh": 37.7}, "principal_values_in_HSE06_MHz": [1635, 1494, 1489], "axis_of_b_in_HSE06": "0.70 0.51 0.51"}, {"nucleus": "³¹P", "count": 1, "place_Å": "0.54 -1.20 -1.19", "from_the_nearest_atom_with_the_most_spin_Å": 2.49, "neighbours": "1 H at 1.55 Å, 3 Ga at 2.34 to 2.49 Å and 1 Mg at 2.49 Å", "spin_on_each_atom": {"HSE06": 0.15, "DD-PBE0": 0.146, "r²SCAN": 0.145, "PBEsol": 0.134, "PBEsol on the mesh": 0.133}, "spin_in_its_sphere_in_HSE06": {"s": 0.023, "p": 0.01, "d": 0.039}, "isotropic_a_MHz": {"HSE06": 506, "DD-PBE0": 487, "r²SCAN": 488, "PBEsol": 462, "PBEsol on the mesh": 434}, "axial_b_MHz": {"HSE06": -28.5, "DD-PBE0": -23.3, "r²SCAN": -27.3, "PBEsol": -16.3, "PBEsol on the mesh": -16.3}, "principal_values_in_HSE06_MHz": [561, 508, 449]}, {"nucleus": "³¹P", "count": 1, "place_Å": "0.39 -4.00 -3.99", "from_the_nearest_atom_with_the_most_spin_Å": 2.37, "neighbours": "4 Ga at 2.35 to 2.37 Å", "spin_on_each_atom": {"HSE06": 0.065, "DD-PBE0": 0.065, "r²SCAN": 0.066, "PBEsol": 0.062, "PBEsol on the mesh": 0.062}, "spin_in_its_sphere_in_HSE06": {"s": 0.008, "p": 0.023, "d": 0.004}, "isotropic_a_MHz": {"HSE06": 178, "DD-PBE0": 171, "r²SCAN": 181, "PBEsol": 160, "PBEsol on the mesh": 149}, "axial_b_MHz": {"HSE06": 15.9, "DD-PBE0": 15.8, "r²SCAN": 15.9, "PBEsol": 14.4, "PBEsol on the mesh": 15.3}, "principal_values_in_HSE06_MHz": [210, 164, 160], "axis_of_b_in_HSE06": "-0.55 0.59 0.59"}, {"nucleus": "⁶⁹Ga", "count": 2, "place_Å": "1.81 0.11 -2.66", "from_the_nearest_atom_with_the_most_spin_Å": 3.88, "neighbours": "4 P at 2.34 to 2.37 Å and 1 H at 2.61 Å", "spin_on_each_atom": {"HSE06": 0.011, "DD-PBE0": 0.011, "r²SCAN": 0.011, "PBEsol": 0.012, "PBEsol on the mesh": 0.013}, "spin_in_its_sphere_in_HSE06": {"s": 0.009, "p": 0.001, "d": 0.002}, "isotropic_a_MHz": {"HSE06": 141, "DD-PBE0": 143, "r²SCAN": 145, "PBEsol": 138, "PBEsol on the mesh": 152}, "axial_b_MHz": {"HSE06": 1.67, "DD-PBE0": 1.47, "r²SCAN": 1.75, "PBEsol": 1.16, "PBEsol on the mesh": 1.34}, "principal_values_in_HSE06_MHz": [145, 140, 139], "axis_of_b_in_HSE06": "-0.54 0.02 0.84"}, {"nucleus": "⁶⁹Ga", "count": 1, "place_Å": "-0.97 -5.36 -5.34", "from_the_nearest_atom_with_the_most_spin_Å": 3.87, "neighbours": "4 P at 2.35 to 2.36 Å", "spin_on_each_atom": {"HSE06": 0.025, "DD-PBE0": 0.026, "r²SCAN": 0.025, "PBEsol": 0.026, "PBEsol on the mesh": 0.024}, "spin_in_its_sphere_in_HSE06": {"s": 0.008, "p": 0.01, "d": 0.004}, "isotropic_a_MHz": {"HSE06": 126, "DD-PBE0": 131, "r²SCAN": 127, "PBEsol": 132, "PBEsol on the mesh": 113}, "axial_b_MHz": {"HSE06": 5.15, "DD-PBE0": 4.95, "r²SCAN": 5.31, "PBEsol": 4.58, "PBEsol on the mesh": 4.28}, "principal_values_in_HSE06_MHz": [136, 122, 120], "axis_of_b_in_HSE06": "0.88 0.34 0.34"}, {"nucleus": "⁶⁹Ga", "count": 1, "place_Å": "-0.95 2.87 2.89", "from_the_nearest_atom_with_the_most_spin_Å": 7.76, "neighbours": "4 P at 2.32 to 2.37 Å", "spin_on_each_atom": {"HSE06": 0.018, "DD-PBE0": 0.018, "r²SCAN": 0.019, "PBEsol": 0.019, "PBEsol on the mesh": 0.017}, "spin_in_its_sphere_in_HSE06": {"s": 0.008, "p": 0.009}, "isotropic_a_MHz": {"HSE06": 128, "DD-PBE0": 136, "r²SCAN": 138, "PBEsol": 147, "PBEsol on the mesh": 127}, "axial_b_MHz": {"HSE06": 3.98, "DD-PBE0": 3.82, "r²SCAN": 4.25, "PBEsol": 3.55, "PBEsol on the mesh": 3.65}, "principal_values_in_HSE06_MHz": [136, 124, 124], "axis_of_b_in_HSE06": "0.77 -0.45 -0.45"}], "agreement_between_methods": {"about": "Each is against HSE06. The overlap is 1 − Σ|s − s′|/Σ(|s| + |s′|) over all atoms, and is 1 where their spins are the same. The counts and the mean are over the shells above that have a principal value of 5 MHz or more in HSE06, and the mean is of the changes' sizes, in the principal value whose axis lies nearest to that of HSE06's largest.", "DD-PBE0": {"overlap_of_the_atoms'_spins": 0.97, "shells_with_the_same_sign_of_a": "8 of 8", "same_strongest_shell": true, "mean_change_in_the_largest_principal_value_percent": 4}, "r²SCAN": {"overlap_of_the_atoms'_spins": 0.97, "shells_with_the_same_sign_of_a": "8 of 8", "same_strongest_shell": true, "mean_change_in_the_largest_principal_value_percent": 3}, "PBEsol": {"overlap_of_the_atoms'_spins": 0.9, "shells_with_the_same_sign_of_a": "8 of 8", "same_strongest_shell": true, "mean_change_in_the_largest_principal_value_percent": 12}}, "host_crystal": {"space_group": "F-43m", "primitive_cell_Å": ["2.7260 -2.7260 0.0000", "-2.7260 0.0000 -2.7260", "2.7260 2.7260 0.0000"], "supercell_matrix": [[-3, -6, -3], [-3, 0, 3], [-3, 0, -3]], "nearest_image_Å": 16.4}, "run_times": ["a rough start in PBEsol or PBEsol+U, an HSE06 relaxation, and the couplings in HSE06 and then in the three other methods, and in PBEsol on a mesh, in VASP (217 atoms): 9,019 s on 32 vCPUs (AMD EPYC)."]}